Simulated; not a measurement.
{"defect": "La in place of Hf", "place": "8.5 Å from the electrode's outer plane at interface 2, in the amorphous HfO₂", "stack": "amorphous HfO₂ between TiN(001) electrodes", "series": ["La in place of the oxide's cation, in a stack of amorphous HfO₂ between TiN(001) electrodes, by its depth", "Impurities in place of the oxide's cation in the middle of the oxide, in a stack of amorphous HfO₂ between TiN(001) electrodes, by the element", "La in place of the oxide's cation in the middle of the oxide, for amorphous HfO₂ between electrodes, by the electrode"], "model": "The clean cell has 289 atoms and an area of 116 Å², with sides of 10.8 and 10.8 Å. It repeats the electrode and the oxide with no vacuum, so it's a shorted capacitor with two interfaces, whose outer planes of metal are 18.8 Å apart. The electrode is 5 atomic planes of rock-salt TiN(001). It has r²SCAN's lattice. The oxide has its exact formula, with no further oxygen for the electrode. So thin a glass lies partly in layers along the electrodes. The learned potential PET-MAD melted the oxide and cooled it over 19 ps to its bulk's density, with springs that kept the electrode whole and the layers from mixing. r²SCAN took the lowest of 3 such stacks, tried 14 local disturbances on it (none of the last round lowered it by over 0.06 eV), and relaxed its atoms and period. It is one model, and a real interface has many structures. A barrier comes from a straight line through the oxide's inner potentials, extended towards the metal, though in a glass they can bend. ", "method": "Plane-wave PAW DFT, with waves that fade out about a cutoff of 510 eV and end at 561, a shifted 2×2×1 k-mesh and 0.2 eV of Gaussian smearing, extrapolated to none. The meta-GGA r²SCAN and the screened hybrid HSE06 each relaxed all the atoms, and the meta-GGA LAK is a single point on r²SCAN's structures. Each functional's last run had a search for lower electronic states, and a free spin unless a note says otherwise. A hybrid gives the oxide the widest gap of these, and is the least suited to the metal. The learned potential PET-MAD relaxed 13 starts at this site. r²SCAN relaxed 1 of the resulting forms, and then the lowest with its ions moved as for a higher and a lower charge. HSE06 began from r²SCAN's lowest, from any near rival of another charge, and with those moves if a level lay near the Fermi level. Before r²SCAN's lowest form was chosen, another learned potential relaxed 64 distortions of the best so far, which gave no new form to try. The lattice is the clean stack's. Every formation energy includes r²SCAN's step to a 4×4×1 mesh, which is −0.02 eV. The oxide's band edges are its bulk's in the same functional, lined up by the potential at its inner atoms. A glass's lie in the tails of its bands. The cell is neutral, so any charge on the defect comes from the electrodes, whose Fermi level sets it. Every value is for this cell's 8.6 × 10¹³ defects per cm², with no correction to a lone defect. Inside the oxide that density favours smaller charges, lowers a positive defect's levels and raises a negative one's. No value has vibrations or temperature.", "known_errors": "Against 10 measured barriers for electrons, in stacks with stoichiometric interfaces, HSE06 was 1.34 eV off on average (42% of their size), mostly too low. That failed our check, as it did no better between like cases than predicting no change. Against 8 measured barriers for electrons, in stacks with oxidised interfaces, HSE06 was 0.80 eV off on average (25% of their size), mostly too low. That failed our check, as it did no better between like cases than predicting no change. A defect's shift of the barrier had the measured sign in 9 of 9 cases in HSE06, as a median over sites, though 7 of those medians were under 0.1 eV. No formation energy or size of a shift was checked. Where this model's barriers differ from a real gate's, a defect inside the oxide can take another charge there, and its energy differs by about its charge times that. In r²SCAN, doubling the cell's area (at one k-point) lowered the formation energies of charged defects inside the oxide by 0.07 to 0.21 eV in HfO₂ (four cases, averaging 3.5% of their mean size) and by 0.4 to 0.5 eV in SiO₂ (three, 23%). It moved two in amorphous Al₂O₃ by −0.1 and +0.7 eV, the second of which had rebuilt the small cell's glass, and two at an interface by up to 0.06 eV. A harder search, from other random starts, agreed within 0.02 eV in 22 of 23 sampled cases, and lowered one O vacancy in a glass by 1.4 eV (23%). Both used only PET-MAD. Further starts from another learned potential lowered 5 of 50 cases by over 0.1 eV, by a median of 0.4 eV (19%) and up to 4.8, and the method says whether this case had those. No search annealed, so a lower form can still be missed, above all in a glass.", "conventions": "A formation energy exchanges atoms with double hcp La and hcp Hf. A solid element has its r²SCAN structure and no spin, and a hybrid's energy for a metal is a doubtful zero. Edges and peaks count from the Fermi level, and the near atoms' places from the defect, with z rising through the oxide from interface 1 to 2. The barrier runs from the Fermi level to the oxide's conduction edge, and HSE06's is for its own relaxed stack. The bands' shift fades towards a far electrode because the two are shorted. A peak is one in the density of Kohn–Sham states on the oxide's atoms near the defect, between −5 and +2.8 eV, and isn't a charge transition level. An orbital of both spins that lay wholly on those atoms would count as two states. The defect's charge state counts from the clean site, and is inferred from the count of electrons, the spin and the electrode's gain of Bader electrons, where those agree. Other charge states are given if they were found within 0.7 eV in r²SCAN, or 0.35 in HSE06. The electrode's gain is a tenth to four fifths of the charge, since the oxide's polarisation offsets part of it, and its outer layer can take part.", "the_site_in_the_clean_stack_in_r²SCAN": [{"atom": "Hf134", "bonds_angstrom": ["O 2.01", "O 2.05", "O 2.06", "O 2.08", "O 2.11", "O 2.78"], "bader_charge": 2.72}], "formation_energy_eV": {"HSE06": -0.74, "LAK": -0.52, "r²SCAN": -0.67}, "inferred_charge_state": {"HSE06": "−1", "LAK": "−1", "r²SCAN": "−1"}, "agreement_of_the_functionals": {"formation_energy": "the same sign in all, with a spread of 0.22 eV, or 34% of its mean size"}, "relaxed_structure": {"HSE06": {"bonds_angstrom": {"La290": {"O203": 2.26, "O169": 2.31, "O183": 2.32, "O149": 2.33, "O242": 2.37, "O191": 2.66, "O159": 3.13}}, "largest_move_of_a_host_atom_angstrom": {"within 5 Å": 0.4, "beyond": 0.12}, "near_atoms_angstrom": {"La290": [0.0, 0.0, 0.0], "O203": [0.34, 2.06], "O169": [-1.66, 1.41, -0.78], "O183": [-1.73, -1.47, -0.47], "O149": [1.17, 1.69, -1.09], "O242": [1.37, -1.59, -1.11], "O191": [-0.19, 2.24, 1.43], "O159": [-0.56, -0.67, -3.01], "O264": [2.88, -0.76, 1.23], "O271": [-2.97, 0.66, 1.51], "Hf185": [-2.14, 2.62, 0.89], "O188": [2.2, 1.85, 2.05], "Hf138": [-0.47, 2.88, -2.1], "Hf165": [2.46, -2.61, 0.25], "Hf209": [-3.33, -1.3, 0.73], "Hf260": [1.86, 3.16, 0.31], "Hf245": [1.92, -0.22, 3.19]}}, "r²SCAN": {"bonds_angstrom": {"La290": {"O203": 2.26, "O169": 2.31, "O183": 2.32, "O149": 2.33, "O242": 2.38, "O191": 2.66, "O159": 3.11}}, "largest_move_of_a_host_atom_angstrom": {"within 5 Å": 0.41, "beyond": 0.12}}}, "electrons": {"HSE06": {"oxide_edges_nearest_the_defect_in_the_clean_stack_eV": {"valence": -4.34}, "those_edges_as_the_layer_of_defects_shifts_them_eV": {"valence": -4.05, "conduction": 1.5}, "peaks_that_it_adds_in_that_gap": "none found", "bader_electrons_gained_by_the_electrode": -0.42, "bader_charges": {"La290": 2.22, "O203": -1.36, "O169": -1.37, "O183": -1.36, "O149": -1.39, "O242": -1.37, "O191": -1.38}, "their_changes_from_the_clean_stack": {"O203": 0.02, "O169": 0.01, "O183": 0.02, "O149": 0.02, "O242": 0.02, "O191": 0.0}, "spin_on_the_near_atoms_muB": 0.0, "shift_of_the_oxide's_bands_eV_by_distance_from_that_interface": {"4 Å": 0.18, "7 Å": 0.28, "10 Å": 0.33, "13 Å": 0.25, "15 Å": 0.19}}, "LAK": {"oxide_edges_nearest_the_defect_in_the_clean_stack_eV": {"valence": -3.72}, "those_edges_as_the_layer_of_defects_shifts_them_eV": {"valence": -3.44, "conduction": 1.14}, "peaks_that_it_adds_in_that_gap": "none found", "bader_electrons_gained_by_the_electrode": -0.43, "bader_charges": {"La290": 2.2, "O203": -1.36, "O169": -1.37, "O183": -1.35, "O149": -1.39, "O242": -1.37, "O191": -1.38}, "their_changes_from_the_clean_stack": {"O203": 0.03, "O169": 0.01, "O183": 0.03, "O149": 0.03, "O242": 0.02, "O191": 0.0}, "spin_on_the_near_atoms_muB": 0.0, "shift_of_the_oxide's_bands_eV_by_distance_from_that_interface": {"4 Å": 0.16, "7 Å": 0.26, "10 Å": 0.31, "13 Å": 0.24, "15 Å": 0.17}}, "r²SCAN": {"oxide_edges_nearest_the_defect_in_the_clean_stack_eV": {"valence": -3.57}, "those_edges_as_the_layer_of_defects_shifts_them_eV": {"valence": -3.3, "conduction": 1.15}, "peaks_that_it_adds_in_that_gap": "none found", "bader_electrons_gained_by_the_electrode": -0.42, "bader_charges": {"La290": 2.18, "O203": -1.33, "O169": -1.35, "O183": -1.33, "O149": -1.36, "O242": -1.35, "O191": -1.36}, "their_changes_from_the_clean_stack": {"O203": 0.03, "O169": 0.01, "O183": 0.03, "O149": 0.02, "O242": 0.02, "O191": 0.0}, "spin_on_the_near_atoms_muB": 0.0, "shift_of_the_oxide's_bands_eV_by_distance_from_that_interface": {"4 Å": 0.16, "7 Å": 0.25, "10 Å": 0.3, "13 Å": 0.23, "15 Å": 0.16}}}, "run_times": ["search of the defect's forms with the learned potential PET-MAD (289 atoms): 268 s on 16 vCPUs (AMD EPYC).", "relaxation with r²SCAN (289 atoms): 139 s on 16 vCPUs (AMD EPYC).", "single point with r²SCAN, 3 runs (289 atoms): 343 to 1,856 s each on 32 vCPUs (AMD EPYC, AMD EPYC 9755).", "relaxation with r²SCAN, 3 runs (289 atoms): 340 to 1,883 s each on 32 vCPUs (AMD EPYC, AMD EPYC 9755, Intel Xeon).", "relaxations with a learned potential, and not DFT (289 atoms): 12 s on one shared H100.", "single point with r²SCAN (289 atoms): 20 s on one H100.", "single point with HSE06 (289 atoms): 304 s on one H200.", "relaxation with HSE06 (289 atoms): 69 s on one H200.", "single point with HSE06, 2 runs (289 atoms): 296 to 310 s each on one H100.", "relaxation with HSE06 (289 atoms): 63 s on one H100.", "single point with LAK (289 atoms): 721 s on 32 vCPUs (AMD EPYC).", "single point with LAK (289 atoms): 58 s on one H100."]}